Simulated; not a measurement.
{"step": "Al(CH3)2(Cp)* → Al(CH3)(Cp)* + CH3*", "abbreviations": {"Cp": "cyclopentadienyl, C5H5"}, "face": "CoAl(110)", "about": "Part of a network of reactions for the thermal atomic layer deposition of CoAl on itself. The slab was cut from the crystal at rev-vdW-DF2's lattice (a = 2.839 Å), and is 6.2 Å thick, with its lowest 50% of atoms held and Al and Co outermost. It's the face that NiAl and RhAl have lowest in rev-vdW-DF2, and its surface energy is 5% above that of CoAl's own lowest, (210), at the middle of the film's range of chemical potentials. In rev-vdW-DF2's tests of this slab with Cl, CO and an adatom, a finer k-mesh than the energies' moved an energy of adsorption by up to 0.02 eV (0.8%), a wider cell (where the site was the same) by 0.006 eV (0.3%), and more held layers by 0.04 eV (1.9%), where the percentages are of those energies' mean size. The clean slab has no moment in rev-vdW-DF2, but r²SCAN+rVV10 has a magnetic state that is 41 meV an atom lower, which isn't used.", "method": "Plane-wave PAW DFT in our DFT code. rev-vdW-DF2 made the structures and vibrations, from starts that learned potentials proposed, and r²SCAN+rVV10, optB88-vdW and RPBE are single points on those structures. optB88-vdW is close kin to rev-vdW-DF2, so their agreement shows little, and RPBE has no dispersion, so it binds large fragments too weakly. A star marks what is adsorbed. Each fragment is alone in its cell on a clean face, where a film that grows is crowded and rough. Energies are electronic, with no zero-point energy unless they say so. The slab is Al32Co32, with its lowest 32 atoms held, in a cell of 0.91 nm² by 25 Å, with a dipole correction. Its k-mesh is 2×2 shifted for structures and 3×3 shifted for energies, which are extrapolated from a Gaussian smearing of 0.2 eV. Each energy had a search for lower electronic states. rev-vdW-DF2's also tested for a magnet, and the other methods have spin only where it found one. Wavenumbers are with the slab held still, so by the reduced mass the stretch of a bond to one of its atoms is too low, by up to about half where that atom is much the lighter. Reactants and products are each at their lowest found, and apart, from runs that aren't among those timed here. Free molecules and solids were relaxed in rev-vdW-DF2 too, in cells and meshes of their own, and each method has one cutoff for them and the slab. Atoms count as bonded within 1.22 times the sum of their covalent radii plus 0.1 Å, and hollows of different stacking aren't told apart.", "search": "The learned potential PET-MAD began 18 scans and 40 guesses with the bonds half made, and refined the lowest, which it also tried at 24 other places. Another learned potential climbed from 32 copies of the lowest tops. DFT tried 3 of the lowest paths, and a lower one may exist. Moves between sites and conformers are taken to be faster than the step. One calculator jumped between all these structures, which is the likely cause of any warning on its trajectory's energy.", "known_errors": ["Against 15 barriers of small molecules on Ru, Rh, Ir and NiAl, derived from measurements (three are those of functionals that match molecular beams, one of them RPBE), the mean absolute error was 0.41 eV (46% of the mean size) in rev-vdW-DF2, 0.50 (55%) in r²SCAN+rVV10, 0.35 (39%) in optB88-vdW and 0.16 (18%) in RPBE. On average rev-vdW-DF2 put the 7 from the gas 0.56 eV (77%) too low, the 5 splittings on the surface 0.29 eV (31%) too low and the 3 recombinations 0.28 eV (22%) too high. In rev-vdW-DF2, 29 differences between them of over 0.2 eV (0.87 on average) were 58% off, and 86% had the right sign. So rev-vdW-DF2 missed our pass mark (0.2 eV and 25%, with differences under 50% off and 85% right in sign). RPBE met it. Trends between faces are barely tested. No measured case had a halogen, a precursor or a large ligand, or was on Mo or a silicide.", "In all 26 whole reactions that were checked against tabulated enthalpies (of metal halides, carbonyls and RuO₄), all four methods put the way from the gaseous precursor to the film too far uphill, by a mean 1.6 to 1.9 eV a molecule (47% to 57% of the mean size). Their spread doesn't show this error, and how it's shared among the steps is unknown.", "A random 162 steps were searched again on PET-MAD alone, about three times as hard and from another seed. In rev-vdW-DF2 its top was over 0.1 eV lower (about 14% of a typical barrier) in 24, and that much higher in 11. Only 10 of the lower ones were converged saddles that lead to the products, and those were at most 0.5 eV lower.", "As a test of the program alone, VASP made r²SCAN+rVV10 single points on the same structures for 1099 steps of smaller fragments without spin. Its barriers differed from our DFT code's by a mean 0.004 eV (0.6% of their mean size), and by at most 0.03."], "outcome": "On the lowest proposed path DFT found no saddle, and its start relaxed straight to the products. The top is no stationary point: DFT relaxed it with its reacting coordinates held where PET-MAD's path was highest, and with springs on any other bond within the adsorbate that was about to part.", "top_above_the_reactants_eV": {"rev-vdW-DF2": -0.06, "r²SCAN+rVV10": 0.07, "optB88-vdW": -0.21, "RPBE": -0.32, "range": "0.39 eV, 236% of their mean size (0.28 eV without RPBE)"}, "top_above_the_free_molecule_eV": {"rev-vdW-DF2": -1.96, "r²SCAN+rVV10": -2.34, "optB88-vdW": -1.77, "RPBE": -0.19, "range": "2.15 eV, 137% of their mean size (0.57 eV without RPBE)", "signs": "agree"}, "reaction_energy_eV": {"rev-vdW-DF2": -1.4, "r²SCAN+rVV10": -1.51, "optB88-vdW": -1.39, "RPBE": -1.49, "range": "0.12 eV, 8% of their mean size (0.12 eV without RPBE)", "signs": "agree"}, "rates": {"about": "By transition-state theory, at kT/h over the highest in free energy of the top and the two sides, with no tunnelling, diffusion or count of equivalent paths. Where two fragments meet, a constant is per site, and is to be multiplied by both coverages. The adsorbate's atoms vibrate harmonically on a rigid slab, with imaginary modes and those under 50 cm⁻¹ raised to that, which understates the entropy of what is loosely bound.", "°C": [200, 300, 400], "forward": {"rev-vdW-DF2_zero_point_change_to_the_top_eV": -0.03, "rev-vdW-DF2_prefactor_over_the_top_at_300_°C_per_s": "1.5e+13", "log10_rate_constant_per_s": {"rev-vdW-DF2": [13.0, 13.1, 13.1], "r²SCAN+rVV10": [12.6, 12.8, 12.9], "optB88-vdW": [13.0, 13.1, 13.1], "RPBE": [13.0, 13.1, 13.1], "range": [0.4, 0.3, 0.2], "range_without_RPBE": [0.4, 0.3, 0.2]}}, "backward": {"rev-vdW-DF2_zero_point_change_to_the_top_eV": -0.03, "rev-vdW-DF2_prefactor_over_the_top_at_300_°C_per_s": "1.3e+13", "log10_rate_constant_per_s": {"rev-vdW-DF2": [-2.0, 0.7, 2.6], "r²SCAN+rVV10": [-3.5, -0.6, 1.5], "optB88-vdW": [-1.8, 0.8, 2.7], "RPBE": [-2.9, -0.1, 1.9], "range": [1.7, 1.4, 1.2], "range_without_RPBE": [1.7, 1.4, 1.2]}}, "from_the_gas": {"about": "Of an ideal gas that is trapped at every collision, and then either leaves or takes this step, on 15 sites a nm².", "collisions_per_site_and_s_at_10_Pa": [7300.0, 6600.0, 6100.0], "log10_chance_per_collision": {"rev-vdW-DF2": [0.0, 0.0, 0.0], "r²SCAN+rVV10": [0.0, 0.0, 0.0], "optB88-vdW": [0.0, 0.0, 0.0], "RPBE": [-8.5, -8.3, -8.1], "range": [8.5, 8.3, 8.1], "range_without_RPBE": [0.0, 0.0, 0.0]}}}, "in_rev-vdW-DF2": {"apart": {"Al(CH3)2(Cp)*": "Al to 2 Al and 1 Co; C to 1 Al and 2 Co; H to 1 Co; C to 1 Al and 1 Co (×2); C to 1 Co (×2); C to 1 Al", "Al(CH3)(Cp)*": "Al to 2 Al and 2 Co; C to 1 Co (×2); C to 1 Al and 1 Co (×2); C to 1 Al", "CH3*": "C to 1 Al and 2 Co"}, "along_the_path": {"top": {"eV_against_the_top_on_the_structures_mesh": 0.0, "parting_Al1–C2_Å": 2.08, "bonded": "Al to 2 Al and 2 Co; C to 1 Co (×2); C to 1 Al and 2 Co; H to 1 Co"}, "after": {"eV_against_the_top_on_the_structures_mesh": -0.59, "parting_Al1–C2_Å": 3.15, "bonded": "Al to 2 Al and 2 Co; C to 1 Al and 2 Co (×2); H to 1 Co (×2); C to 1 Al; C to 1 Co"}}, "at_the_top": {"bonds_to_the_slab_Å": {"Al1–Co(s)": [2.46, 2.59], "Al1–Al(s)": [2.67, 3.04], "C2–Co(s)": [2.25], "C12–Co(s)": [2.09, 2.23], "C12–Al(s)": [2.32], "H13–Co(s)": [1.7], "C14–Co(s)": [2.1]}, "own_bonds_Å": {"Al1–C2": 2.08, "Al1–C6": 1.99, "Al1–C10": 2.22, "C10–C12": 1.51, "C12–H13": 1.19, "C12–C14": 1.47, "C14–C16": 1.45, "C10–C18": 1.46, "C16–C18": 1.37}, "bader_charge_e": -0.33, "bader_charges_e": {"Al1": 2.09, "C2": -0.71, "C6": -0.68, "C10": -0.51, "C12": -0.42, "C14": -0.14, "C16": -0.04, "C18": -0.05}, "work_function_eV": {"clean": 5.0, "with_it": 4.39}, "d_band_centre_of_the_bonded_atoms_when_clean_eV": -0.72, "largest_move_of_a_slab_atom_Å": 0.21, "wavenumbers_cm-1": "120i 79 98 106 125 141 150 170 185 214 223 255 266 269 324 333 469 556 589 599 637 650 675 721 736 774 795 816 858 906 931 1009 1052 1086 1122 1134 1164 1193 1242 1318 1339 1345 1366 1394 1405 1481 2114 2704 2909 2932 2970 2974 2985 2990 3005 3093 3120", "structure_Å": "Al1 0.00 0.00 1.95; C2 -1.62 -1.27 2.22; H3 -2.22 -2.03 1.65; H4 -2.36 -0.60 2.69; H5 -1.15 -1.91 2.97; C6 0.05 1.36 3.40; H7 -0.84 2.01 3.36; H8 0.92 2.01 3.25; H9 0.11 0.93 4.41; C10 1.76 -1.26 2.45; H11 2.21 -0.34 2.85; C12 2.71 -2.04 1.57; H13 3.81 -1.58 1.57; C14 2.65 -3.43 2.01; H15 3.56 -4.04 2.12; C16 1.68 -3.50 3.08; H17 1.42 -4.42 3.61; C18 1.24 -2.25 3.39; H19 0.58 -2.00 4.22; Al(s) -1.99 1.11 -0.07; Al(s) 1.28 -1.20 -0.06; Co(s) 0.48 1.11 -0.20; Co(s) -1.18 -1.24 0.01; Co(s) 2.15 -3.49 -0.03; Co(s) 3.74 -1.33 -0.11"}}, "notes": ["In RPBE the reactant lies above the free molecule at this structure, so that method's rates here mean little.", "No barrier was sought between the gas and its adsorbed state.", "In rev-vdW-DF2, optB88-vdW, RPBE the top lies below the reactants or the products, so the barrier is only the rise to the higher of those."], "doubts": ["Some of these results are doubtful; see the notes after them."], "notes_on_the_results": {"doubts": ["Al(CH3)2(Cp)* has a ring that lies on the slab, and holds its Al by only one carbon, so it's well on the way to splitting.", "Al(CH3)(Cp)* has a ring that lies on the slab, and holds its Al by only one carbon, so it's well on the way to splitting."]}, "run_times": ["a search for a fragment's poses with the learned potential PET-MAD (83 atoms): 1,166 s on 16 vCPUs (AMD EPYC).", "a search for a step's saddles with the learned potential PET-MAD (83 atoms): 1,086 s on 16 vCPUs (AMD EPYC).", "rev-vdW-DF2 search for a saddle and its ends in our DFT code, with the learned potential PET-MAD choosing the steps, 2 runs (83 atoms): 377 to 1,640 s each on 16 vCPUs (AMD EPYC).", "rev-vdW-DF2 relaxation of a slab in our DFT code (64 atoms): 17 s on 16 vCPUs (AMD EPYC).", "rev-vdW-DF2 single point on a slab in our DFT code, with a search for lower electronic states, 3 runs (64 to 83 atoms): 11 to 407 s each on 16 vCPUs (AMD EPYC).", "r²SCAN+rVV10 single point on a slab in our DFT code, with a search for lower electronic states, 2 runs (64 to 83 atoms): 66 to 177 s each on 16 vCPUs (AMD EPYC).", "optB88-vdW single point on a slab in our DFT code, with a search for lower electronic states, 2 runs (64 to 83 atoms): 23 to 57 s each on 16 vCPUs (AMD EPYC).", "RPBE single point on a slab in our DFT code, with a search for lower electronic states, 2 runs (64 to 83 atoms): 18 to 33 s each on 16 vCPUs (AMD EPYC).", "searches for saddles and their ends with a learned potential, and not DFT (83 atoms): 33 s on one shared H100.", "rev-vdW-DF2 force constants of an adsorbate by finite differences in our DFT code, 4 runs (83 atoms): 379 to 546 s each on 16 vCPUs (AMD EPYC)."]}